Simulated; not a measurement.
{"formula": "Ag2CoGaF7", "space_group": "Imma", "property": "infrared spectrum", "method": {"name": "r²SCAN+U (U = 2.3 eV on Co), from the harmonic vibrations at Γ and the Born charges, with those charges from Berry phases, and with the electronic permittivity in HSE06", "program": "dft", "known_error": "In our tests of r²SCAN on 200 measured infrared and Raman lines of 41 crystals, half of the frequencies were within 1.6% and nine in ten within 7%, soft ones worst, but no intensity was compared with a measurement; none of those tests was on a magnet."}, "notes": ["In our tests HSE06's electronic permittivity was 5% below the measured one in MnO, and 7 to 25% below PBEsol+U's in four oxides.", "By symmetry, the optical modes are 6Ag + 4B1g + 5B2g + 6B3g, seen in Raman spectra alone; 13B1u + 11B2u + 10B3u, seen in infrared spectra alone; and 8Au, seen in neither.", "Only a few kinds of bond are examined in naming a mode's motion, so it may also stretch others.", "The lines are at their harmonic, transverse frequencies, and a negative one is imaginary. Stability away from Γ wasn't calculated. Intensities are areas, averaged over directions and for a mole of the formula as it's written. A relative one has the largest as 100, and is null where symmetry forbids the line. Brackets give the direction of the field that is absorbed. Only the main shares of the kinetic energy are given.", "The remaining notes are on the crystal's structure and ground state.", "In our tests on five chlorides and bromides, the gap in r²SCAN with a U was up to 1.5 eV too narrow. We have tested no fluoride, whose gap may be several eV too narrow.", "r²SCAN+U can choose the wrong magnetic order, or give one to a crystal that really has none."], "caution": "Some of these results are doubtful; see the notes after them.", "structure": {"cell": {"a": 7.3, "b": 10.249, "c": 7.751}, "sites": [["Ag", "4a", 0, 0, 0], ["Ag", "4c", 0.25, 0.25, 0.25], ["Co", "4d", 0.25, 0.25, 0.75], ["Ga", "4b", 0, 0, 0.5], ["F", "4e", 0, 0.25, 0.8539], ["F", "8h", 0, 0.0867, 0.2812], ["F", "16j", 0.1879, 0.1155, 0.5651]], "relaxed_in": "r²SCAN+U (U = 2.3 eV on Co)", "starting_structure": "a calculated one from the Materials Cloud three-dimensional crystals database, as copied in the data set Massive Atomic Diversity"}, "values": {"infrared_active_lines": 34, "strongest_line_cm-1": 513, "its_intensity_km_per_mol": 313, "total_intensity_km_per_mol": 2349, "highest_polar_longitudinal_frequency_cm-1": 586, "lines": [{"frequency_cm-1": -11, "symmetry": "B1g", "relative_intensity": null, "raman_active": true, "kinetic_energy": "F 100%"}, {"frequency_cm-1": 9, "symmetry": "B3u (∥ a)", "relative_intensity": 0, "raman_active": false, "kinetic_energy": "Ag 98%"}, {"frequency_cm-1": 12, "symmetry": "B1u (∥ c)", "relative_intensity": 4, "raman_active": false, "kinetic_energy": "Ag 88%"}, {"frequency_cm-1": 37, "symmetry": "B2u (∥ b)", "relative_intensity": 5, "raman_active": false, "kinetic_energy": "Ag 86%"}, {"frequency_cm-1": 47, "symmetry": "B1u (∥ c)", "relative_intensity": 4, "raman_active": false, "kinetic_energy": "Ag 90%"}, {"frequency_cm-1": 52, "symmetry": "Au", "relative_intensity": null, "raman_active": false, "kinetic_energy": "Ag 74%"}, {"frequency_cm-1": 57, "symmetry": "B2u (∥ b)", "relative_intensity": 0, "raman_active": false, "kinetic_energy": "Ag 47%, F 29%, Ga 22%"}, {"frequency_cm-1": 61, "symmetry": "Au", "relative_intensity": null, "raman_active": false, "kinetic_energy": "Ag 96%"}, {"frequency_cm-1": 63, "symmetry": "B3u (∥ a)", "relative_intensity": 0, "raman_active": false, "kinetic_energy": "Ag 91%"}, {"frequency_cm-1": 64, "symmetry": "B1u (∥ c)", "relative_intensity": 0, "raman_active": false, "kinetic_energy": "Ag 78%"}, {"frequency_cm-1": 77, "symmetry": "B2u (∥ b)", "relative_intensity": 8, "raman_active": false, "kinetic_energy": "Ag 55%, F 21%, Co 17%"}, {"frequency_cm-1": 89, "symmetry": "B3g", "relative_intensity": null, "raman_active": true, "kinetic_energy": "F 100%"}, {"frequency_cm-1": 97, "symmetry": "B3u (∥ a)", "relative_intensity": 9, "raman_active": false, "kinetic_energy": "Ag 52%, Co 29%"}, {"frequency_cm-1": 106, "symmetry": "B1u (∥ c)", "relative_intensity": 7, "raman_active": false, "kinetic_energy": "Ag 49%, F 23%, Co 20%"}, {"frequency_cm-1": 118, "symmetry": "B2u (∥ b)", "relative_intensity": 0, "raman_active": false, "kinetic_energy": "F 59%, Ag 36%"}, {"frequency_cm-1": 124, "symmetry": "Au", "relative_intensity": null, "raman_active": false, "kinetic_energy": "Ga 31%, F 26%, Co 23%"}, {"frequency_cm-1": 125, "symmetry": "B2g", "relative_intensity": null, "raman_active": true, "kinetic_energy": "F 100%"}, {"frequency_cm-1": 130, "symmetry": "B3g", "relative_intensity": null, "raman_active": true, "kinetic_energy": "F 100%"}, {"frequency_cm-1": 130, "symmetry": "B3u (∥ a)", "relative_intensity": 1, "raman_active": false, "kinetic_energy": "F 52%, Co 37%"}, {"frequency_cm-1": 133, "symmetry": "Ag", "relative_intensity": null, "raman_active": true, "kinetic_energy": "F 100%"}, {"frequency_cm-1": 138, "symmetry": "B1u (∥ c)", "relative_intensity": 12, "raman_active": false, "kinetic_energy": "F 45%, Ag 29%, Ga 24%"}, {"frequency_cm-1": 147, "symmetry": "B1g", "relative_intensity": null, "raman_active": true, "kinetic_energy": "F 100%"}, {"frequency_cm-1": 150, "symmetry": "B2u (∥ b)", "relative_intensity": 42, "raman_active": false, "kinetic_energy": "F 62%, Ga 16%"}, {"frequency_cm-1": 158, "symmetry": "B3u (∥ a)", "relative_intensity": 26, "raman_active": false, "kinetic_energy": "F 49%, Co 33%"}, {"frequency_cm-1": 164, "symmetry": "Au", "relative_intensity": null, "raman_active": false, "kinetic_energy": "F 49%, Co 43%"}, {"frequency_cm-1": 165, "symmetry": "B1u (∥ c)", "relative_intensity": 2, "raman_active": false, "kinetic_energy": "F 45%, Co 29%, Ga 19%"}, {"frequency_cm-1": 176, "symmetry": "B2g", "relative_intensity": null, "raman_active": true, "kinetic_energy": "F 100%"}, {"frequency_cm-1": 179, "symmetry": "Au", "relative_intensity": null, "raman_active": false, "kinetic_energy": "F 95%"}, {"frequency_cm-1": 200, "symmetry": "B2u (∥ b)", "relative_intensity": 0, "raman_active": false, "kinetic_energy": "F 77%"}, {"frequency_cm-1": 209, "symmetry": "Ag", "relative_intensity": null, "raman_active": true, "kinetic_energy": "F 100%"}, {"frequency_cm-1": 219, "symmetry": "B3u (∥ a)", "relative_intensity": 48, "raman_active": false, "kinetic_energy": "F 56%, Co 32%"}, {"frequency_cm-1": 220, "symmetry": "Au", "relative_intensity": null, "raman_active": false, "kinetic_energy": "F 90%"}, {"frequency_cm-1": 224, "symmetry": "B1u (∥ c)", "relative_intensity": 15, "raman_active": false, "kinetic_energy": "F 86%"}, {"frequency_cm-1": 227, "symmetry": "B3u (∥ a)", "relative_intensity": 0, "raman_active": false, "kinetic_energy": "F 94%"}, {"frequency_cm-1": 235, "symmetry": "B3g", "relative_intensity": null, "raman_active": true, "kinetic_energy": "F 100%"}, {"frequency_cm-1": 239, "symmetry": "B1g", "relative_intensity": null, "raman_active": true, "kinetic_energy": "F 100%"}, {"frequency_cm-1": 252, "symmetry": "B2u (∥ b)", "relative_intensity": 77, "raman_active": false, "kinetic_energy": "F 41%, Ga 27%, Co 25%"}, {"frequency_cm-1": 254, "symmetry": "B1u (∥ c)", "relative_intensity": 3, "raman_active": false, "kinetic_energy": "Ga 42%, F 30%, Co 23%"}, {"frequency_cm-1": 275, "symmetry": "B2u (∥ b)", "relative_intensity": 9, "raman_active": false, "kinetic_energy": "F 79%, Ga 18%"}, {"frequency_cm-1": 286, "symmetry": "B1u (∥ c)", "relative_intensity": 22, "raman_active": false, "kinetic_energy": "F 92%"}, {"frequency_cm-1": 295, "symmetry": "B2g", "relative_intensity": null, "raman_active": true, "kinetic_energy": "F 100%"}, {"frequency_cm-1": 297, "symmetry": "Ag", "relative_intensity": null, "raman_active": true, "kinetic_energy": "F 100%"}, {"frequency_cm-1": 301, "symmetry": "Ag", "relative_intensity": null, "raman_active": true, "kinetic_energy": "F 100%"}, {"frequency_cm-1": 306, "symmetry": "B3g", "relative_intensity": null, "raman_active": true, "kinetic_energy": "F 100%"}, {"frequency_cm-1": 308, "symmetry": "B2u (∥ b)", "relative_intensity": 3, "raman_active": false, "kinetic_energy": "Ga 38%, F 33%, Co 27%"}, {"frequency_cm-1": 325, "symmetry": "B1u (∥ c)", "relative_intensity": 1, "raman_active": false, "kinetic_energy": "Co 43%, F 29%, Ga 27%"}, {"frequency_cm-1": 349, "symmetry": "Au", "relative_intensity": null, "raman_active": false, "kinetic_energy": "Ga 41%, F 39%, Co 20%"}, {"frequency_cm-1": 356, "symmetry": "B1u (∥ c)", "relative_intensity": 73, "raman_active": false, "kinetic_energy": "Co 58%, F 33%", "motion": "stretches Co–F"}, {"frequency_cm-1": 359, "symmetry": "B3u (∥ a)", "relative_intensity": 52, "raman_active": false, "kinetic_energy": "Ga 37%, F 32%, Co 31%"}, {"frequency_cm-1": 375, "symmetry": "B3g", "relative_intensity": null, "raman_active": true, "kinetic_energy": "F 100%", "motion": "stretches Ga–F"}, {"frequency_cm-1": 376, "symmetry": "B2g", "relative_intensity": null, "raman_active": true, "kinetic_energy": "F 100%", "motion": "stretches Co–F"}, {"frequency_cm-1": 402, "symmetry": "Ag", "relative_intensity": null, "raman_active": true, "kinetic_energy": "F 100%", "motion": "stretches Ga–F"}, {"frequency_cm-1": 408, "symmetry": "B1g", "relative_intensity": null, "raman_active": true, "kinetic_energy": "F 100%", "motion": "stretches Ga–F and Co–F"}, {"frequency_cm-1": 439, "symmetry": "B2u (∥ b)", "relative_intensity": 1, "raman_active": false, "kinetic_energy": "F 80%, Ga 20%", "motion": "stretches Ga–F"}, {"frequency_cm-1": 445, "symmetry": "B1u (∥ c)", "relative_intensity": 79, "raman_active": false, "kinetic_energy": "F 82%, Ga 18%", "motion": "stretches Ga–F"}, {"frequency_cm-1": 459, "symmetry": "B3u (∥ a)", "relative_intensity": 77, "raman_active": false, "kinetic_energy": "F 82%, Co 18%", "motion": "stretches Co–F"}, {"frequency_cm-1": 513, "symmetry": "B2u (∥ b)", "relative_intensity": 100, "raman_active": false, "kinetic_energy": "F 83%, Ga 16%", "motion": "stretches Ga–F"}, {"frequency_cm-1": 523, "symmetry": "B1u (∥ c)", "relative_intensity": 18, "raman_active": false, "kinetic_energy": "F 83%, Ga 16%", "motion": "stretches Ga–F"}, {"frequency_cm-1": 532, "symmetry": "B2g", "relative_intensity": null, "raman_active": true, "kinetic_energy": "F 100%", "motion": "stretches Co–F"}, {"frequency_cm-1": 536, "symmetry": "Au", "relative_intensity": null, "raman_active": false, "kinetic_energy": "F 85%", "motion": "stretches Ga–F and Co–F"}, {"frequency_cm-1": 552, "symmetry": "B3u (∥ a)", "relative_intensity": 46, "raman_active": false, "kinetic_energy": "F 85%", "motion": "stretches Ga–F and Co–F"}, {"frequency_cm-1": 562, "symmetry": "B3g", "relative_intensity": null, "raman_active": true, "kinetic_energy": "F 100%", "motion": "stretches Ga–F and Co–F"}, {"frequency_cm-1": 585, "symmetry": "Ag", "relative_intensity": null, "raman_active": true, "kinetic_energy": "F 100%", "motion": "stretches Ga–F and Co–F"}]}, "ground_state": {"method": "r²SCAN+U", "program": "dft", "energy_above_hull_meV_per_atom": 9, "magnetic_order": "antiferromagnetic"}, "notes_on_the_results": {"notes": ["The Born charges, as means over directions and each element's atoms, are 1.38 for Ag, 2.28 for Co, 3.15 for Ga and −1.17 for F. A line's dipole needn't follow from the mean Born charges, since their principal values run from −1.62 to −0.85 for F.", "The polar mode at 12 cm⁻¹ is so soft that a small error in the forces would move it far.", "The lowest vibration at Γ, at 11i cm⁻¹, is too near zero to tell whether the crystal would distort."]}, "run_times": {"this_property": ["r²SCAN+U finite-difference Γ-point phonons with their ground state (22 atoms, 72 k-points, spin-polarised): 42 min on 16 vCPUs (AMD EPYC).", "r²SCAN+U single point with Berry-phase polarisation, 22 runs (22 atoms, 4×4×4 k-mesh, spin-polarised): 72 s to 3.5 min each on 16 vCPUs (AMD EPYC), summing to 50 min.", "HSE06 single point (22 atoms, 16 k-points, spin-polarised): 3.5 min on 16 vCPUs (AMD EPYC).", "HSE06 DFPT permittivity and Born charges with their ground state (22 atoms, 16 k-points, spin-polarised): 32 min on 32 vCPUs (AMD EPYC).", "Together these used 43 vCPU-hours."]}}